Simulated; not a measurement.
{"formula": "La4RhPtAu2", "space_group": "P2/m", "property": "optical response and colour of a metal", "method": {"name": "r²SCAN", "program": "dft", "known_error": "In our tests on 21 metals, its reflectance near 633 nm missed the measured one by 4 percentage points in the median, but by 19 to 28 in copper, TiN and AuAl₂, and in an earlier test by 38 in VN."}, "notes": ["The spectrum is that of independent particles, without local fields or spin–orbit coupling. The free electrons' damping isn't calculated, but taken as 0.1 eV. The transitions between bands are smeared by 0.1 eV, and their lifetimes, which would smooth peaks and dips, are left out.", "A reflectance is a flat surface's at normal incidence, and the colour is that of its mirror reflection in daylight. They and ε are means over polarisations. The film is free-standing and has that mean ε, and the sunlight is AM1.5G. The sphere is far smaller than the wavelength, and a value for a range is a mean over photon energy. The dip is the lowest clear local minimum from 390 to 750 nm, and its place is only rough.", "r²SCAN puts the filled d bands of Au too high, so any transitions from them begin too low, in a true metal by some tenths of an eV. r²SCAN misplaces the f levels of La, so the transitions from or to them are unreliable.", "The lowest plasmon is taken as the first energy at which ε₁ rises through zero with an ε₂ under 2, or under 5 if that zero is sharp. The strongest peak of energy loss can lie far higher. Over 8 eV ε₁ often grazes zero, so the plasmon can be many eV wide, and another zero could have counted. Its energy hasn't been tested against measurement."], "values": {"unscreened_plasma_energy_of_free_electrons_eV": 3.79, "least_unscreened_plasma_energy_over_polarisations_eV": 3.54, "polarisation_of_plasmon_and_onset": "in the direction in which the crystal conducts best", "lowest_plasmon_eV": 11.11, "interband_onset_eV": null, "reflectance_percent": {"450 nm": 39, "550 nm": 63, "633 nm": 76, "650 nm": 76}, "permittivity_at_633_nm": {"ε1": -18, "ε2": 15}, "dip_in_reflectance": {"wavelength_nm": 490, "reflectance_percent": 38}, "interband_ε2": {"0.5 eV": 37, "0.75 eV": 21, "1 eV": 27, "1.25 eV": 34, "1.5 eV": 37, "2 eV": 12, "3 eV": 9.6, "5 eV": 6.9}, "plasmonic_quality_−ε1/ε2_at_633_nm": 1.2, "colour_CIELAB": {"L*": 82, "a*": 9, "b*": 24, "C*": 25}, "sunlight_absorbed_by_an_opaque_piece_percent": 40, "daylight_through_a_10_nm_film_percent": 43, "width_of_hyperbolic_range_eV": 0.0, "absorption_of_a_small_sphere_in_water_um2_per_um3": {"400 to 700 nm": 23, "700 to 1350 nm": 3.9}, "mean_interband_ε2_from_800_to_2500_nm": 29}, "structure": {"cell": {"a": 7.374, "b": 4.256, "c": 7.589, "beta": 108.93}, "sites": [["La", "2m", 0.2521, 0, 0.773], ["La", "2n", 0.2364, 0.5, 0.2251], ["Rh", "1a", 0, 0, 0], ["Pt", "1e", 0.5, 0.5, 0], ["Au", "1f", 0, 0.5, 0.5], ["Au", "1g", 0.5, 0, 0.5]], "relaxed_in": "r²SCAN", "starting_structure": "a calculated one from the Alexandria database"}, "ground_state": {"method": "r²SCAN", "program": "dft", "energy_above_hull_meV_per_atom": 37, "magnetic_order": "none"}, "notes_on_the_results": {"notes": ["The free electrons' plasma energy is 3.79 eV (4.1 nearly perpendicular to the ab plane, 3.7 at 3° from a and 3.5 along b). The plasmon is given for light polarised in the direction in which the crystal conducts best. That polarisation's ε₁ first rises through zero at 0.79 eV, but with an ε₂ of 21 that is too damped to count as a plasmon. The lowest zero that is sharp, or has little loss, is the plasmon at 11.11 eV.", "Up to 8 eV, the mean ε₂ of the transitions between bands has local peaks of 37 at 1.5 eV, 12 at 3.3 eV, 6.1 at 6.0 eV and 4.2 at 7.5 eV. For light polarised in the direction in which the crystal conducts best, the ε₂ of the transitions between bands is already over 1 at 0.3 eV, the lowest energy that is looked at, so no onset is given. A clear window, in which it stays under 1 just above the plasmon, is looked for only where the plasmon lies under 5 eV.", "Between 0.5 and 5 eV, a small sphere of it in water absorbs with its most prominent peak at 2.34 eV, where its cross-section for each volume is 42 μm² per μm³ and ε is −3.9 + 5.8i for the polarisation that absorbs most. By 5 eV that cross-section has risen further, to 77. The sphere's plasmon needs ε₁ near −3.5 and a small ε₂.", "From 3.96 eV to 4.51 eV, ε₁ is negative for one polarisation and positive for another, and that is the widest of several such stretches. But to count as hyperbolic it has to be larger in size than ε₂ in both, and no such range is 0.05 eV wide. Within that stretch it comes nearest at 4.43 eV, where ε is −0.43 + 8.5i along b and 0.44 + 8.6i at 19° from c."]}, "run_times": {"this_property": ["r²SCAN single point with independent-particle optics (8 atoms, 250 k-points, 180 bands, k·p interpolation between the k-points): 3.6 min on 4 vCPUs (AMD EPYC)."]}}